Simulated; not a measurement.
{"formula": "CsNO3", "space_group": "P3_1", "property": "a structure, formation energy and energy above competing phases from up to four learned potentials", "method": {"name": "a look by learned potentials, starting from the crystal as relaxed in r²SCAN", "program": "UPET 0.3.1; MACE 0.3.16; ASE 3.30", "run_in": "the learned potential PET-MAD", "as_run": ["Learned potentials relaxed the crystal again, with its symmetry kept, so the structure and all values here come from their relaxations and not from DFT's. They give no moments and no gap. This is PET-MAD's structure."], "in_general": "Up to four learned potentials, and not DFT, relax the crystal, its elements and its likeliest competing phases: PET-MAD 1.6 and PET-OMATPES, which learned r²SCAN, and PET-OMat and MACE-MPA-0, which learned PBE. The first that suits it gives the values. None has dispersion or tells magnetic orders apart. For nine in ten dense, nonmagnetic crystals, volume was within 1% of r²SCAN's, and energy above competing phases within 25 meV per atom. ASE relaxes each structure, and our own scripts compare their energies. A gas is taken as a solid, with a fixed correction to r²SCAN's gas in the potentials that learned that functional."}, "notes": ["potential | learned from | space group | volume (Å³ per atom) | formation energy (eV per atom) | height above the lowest mixture (meV per atom) | height above the formula's lowest other listed structure (meV per atom)", "Fixed settings of the potentials' relaxations of a crystal and its competing phases, unless a run says otherwise: BFGS moves the atoms and the cell together, in steps of up to 0.15 Å, until the forces are under 0.003 eV/Å or ten energies in a row lie within 0.04 meV per atom. It stops after 300 steps, or fewer in a cell of over 20 atoms, and has then settled only if its energy moved by under 2 meV per atom in the last fifth of those steps."], "values": {"volume_in_a_learned_potential_at_its_own_relaxed_structure_in_Å³_per_atom": 17.7, "formation_energy_in_a_learned_potential_at_its_own_relaxed_structures_in_eV_per_atom": -1.081, "energy_above_competing_phases_in_a_learned_potential_at_its_own_relaxed_structures_in_meV_per_atom": -152}, "structure": {"cell": {"a": 10.881, "c": 7.709}, "sites": [["Cs", "3a", 0.0988, 0.2208, 0], ["Cs", "3a", 0.1099, 0.5548, 0.3496], ["Cs", "3a", 0.4455, 0.2296, 0.3709], ["N", "3a", 0.0963, 0.8981, 0.1346], ["N", "3a", 0.1358, 0.5978, 0.8249], ["N", "3a", 0.4673, 0.2269, 0.9029], ["O", "3a", 0.0132, 0.2347, 0.4285], ["O", "3a", 0.0687, 0.8173, 0.2617], ["O", "3a", 0.0761, 0.4678, 0.7979], ["O", "3a", 0.1018, 0.6475, 0.9511], ["O", "3a", 0.1099, 0.1059, 0.3773], ["O", "3a", 0.2326, 0.6825, 0.7237], ["O", "3a", 0.4221, 0.3088, 0.9417], ["O", "3a", 0.4228, 0.1488, 0.7724], ["O", "3a", 0.5601, 0.2232, -0.0025]], "relaxed_in": "r²SCAN", "starting_structure": "a calculated one from the Materials Project"}, "notes_on_the_results": {"notes": ["Learned potentials relaxed the crystal again, with its symmetry kept, so the structure and all values here come from their relaxations and not from DFT's. They give no moments and no gap. This is PET-MAD's structure.", "Relaxed CsNO₃: space group P3_1, 45 atoms in the primitive cell, 17.70 Å³ per atom, 3.66 g/cm³", "{\"group\": \"P3_1\", \"cell\": {\"a\": 10.91, \"c\": 7.726}, \"sites\": [[\"Cs\", \"3a\", 0.0982, 0.2197, 0], [\"Cs\", \"3a\", 0.1109, 0.5544, 0.3476], [\"Cs\", \"3a\", 0.4467, 0.2313, 0.3695], [\"N\", \"3a\", 0.0957, 0.8964, 0.1346], [\"N\", \"3a\", 0.1347, 0.5968, 0.8213], [\"N\", \"3a\", 0.4665, 0.2254, 0.9018], [\"O\", \"3a\", 0.0153, 0.2358, 0.4284], [\"O\", \"3a\", 0.0681, 0.816, 0.2613], [\"O\", \"3a\", 0.0752, 0.4674, 0.7941], [\"O\", \"3a\", 0.1011, 0.6461, 0.9478], [\"O\", \"3a\", 0.1114, 0.1071, 0.3775], [\"O\", \"3a\", 0.2308, 0.6815, 0.7203], [\"O\", \"3a\", 0.4208, 0.3065, 0.9401], [\"O\", \"3a\", 0.4229, 0.1476, 0.7715], [\"O\", \"3a\", 0.559, 0.2221, -0.0033]]}", "Neighbours: Cs1 and Cs3 have 12 O at 3.14 to 3.59 Å [more O from 4.17 Å]. Cs2 has 11 O at 3.15 to 3.55 Å [1 more O at 3.76 Å]. N1, N2 and N3 have 3 O at 1.24 to 1.26 Å. O1, O2, O4, O5, O6, O7, O8 and O9 have 1 N at 1.25 to 1.26 Å and 4 Cs at 3.14 to 3.59 Å. O3 has 1 N at 1.24 Å and 3 Cs (1 at 3.17, 1 at 3.25 and 1 at 3.55 Å). The shortest Cs–N distance is 3.61 Å.", "PET-MAD | r²SCAN | P3_1 | 17.70 | −1.081 | −152 | −5", "PET-OMATPES | r²SCAN | P3_1 | 17.50 | −1.026 | −139 | −5", "PET-OMat | PBE | P3_1 | 19.04 | −1.008 | −137 | 10", "MACE-MPA-0 | PBE | P3_1 | 19.45 | −0.948 | −126 | −3", "Each potential's energies are on its own scale. It relaxed the elements too, and the listed phases that were likeliest to compete: 3 compounds of other formulas and 3 other structures of this formula. In PET-MAD the energy above these competing phases is −152 meV per atom, which is the height above the mixture.", "In PET-MAD and PET-OMATPES, the lowest mixture is 90% Cs₂(NO₂)(NO₃) (from Alexandria, space group Ima2) and 10% elemental O (based on a solid in space group C2/m), by atoms. In PET-OMat, it is 80% Cs₂(NO₂)(NO₃) (from Alexandria, space group Ima2), 10% Cs(NO₃)₂ (from Alexandria, space group C2/c) and 10% Cs(O₂)₄ (structure by analogy, space group I4/mmm, relaxed from C2), by atoms. In MACE-MPA-0, it is 90% Cs₂(NO₂)(NO₃) (from Alexandria, space group Ima2) and 10% elemental O (based on a solid in space group Cmmm, relaxed from C2/m), by atoms. In PET-MAD and PET-OMATPES, the formula's lowest other listed structure is CsNO₃ (from the Materials Project, space group Pmmn). In PET-OMat and MACE-MPA-0, it is CsNO₃ (structure by analogy, space group Pnma).", "Relaxing the crystal took 22 steps in PET-MAD, 25 steps in PET-OMATPES (from PET-MAD's result), 33 steps in PET-OMat and 49 steps in MACE-MPA-0."]}, "run_times": {"this_calculation": ["The learned potentials MACE-MPA-0, PET-MAD, PET-OMat and PET-OMATPES, relaxation in each, 12 runs: from 17 s (4 atoms) to 99 s (18 atoms) on 4 vCPUs, summing to 11 min."]}}